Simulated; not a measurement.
{"formula": "HfMo2", "space_group": "Fd-3m", "property": "relaxed structure and ground state", "method": {"name": "r²SCANh", "program": "dft", "in_general": "The crystal is relaxed with density functional theory in a plane-wave PAW code, using r²SCANh, a hybrid of r²SCAN with a tenth of exact exchange, with spin. DFT starts from a learned potential's guess (PET-MAD or PET-OMat) where that lies near the starting structure, and from the starting structure too where the guess goes far. A few collinear magnetic orders are tried wherever a moment survives, and the relaxation keeps the starting symmetry unless such an order lowers it. All this is at 0 K, for perfectly ordered crystals, without zero-point energy, spin–orbit coupling, a Hubbard U or long-range dispersion forces. Here r²SCAN relaxes each crystal first and searches its magnetic orders. r²SCANh then relaxes it again on a coarser k-mesh, and its energy is corrected to the usual mesh by the change that r²SCAN shows between the two. That leaves an error of about 2 meV per atom in an insulator, and up to 20 in a metal. Where both functionals give a crystal no moments and a gap of over 0.15 eV, and r²SCAN shows that the coarser mesh displaces its structure, that is corrected in the same way."}, "notes": ["r²SCANh began from r²SCAN's result, and ran on a coarser k-mesh. Its energy is corrected to the usual mesh by the change that r²SCAN shows between the two, which in a metal leaves it uncertain by 5 to 20 meV per atom."], "structure": {"origin_choice": 2, "cell": {"a": 7.534}, "sites": [["Hf", "8a", 0.125, 0.125, 0.125], ["Mo", "16d", 0.5, 0.5, 0.5]], "relaxed_in": "r²SCANh", "starting_structure": "a measured one from the Crystallography Open Database", "before_relaxation": {"space_group": "Fd-3m", "origin_choice": 2, "cell": {"a": 7.545}, "sites": [["Hf", "8a", 0.125, 0.125, 0.125], ["Mo", "16d", 0.5, 0.5, 0.5]]}}, "values": {"volume_Å3_per_atom": 17.82, "density_g_per_cm3": 11.51, "formation_energy_eV_per_atom": -0.167, "band_gap_eV": 0.0, "magnetic_order": "none"}, "measured": ["Measured at an unlisted temperature: a = 7.545 Å (Rapp, Journal of the Less-Common Metals 21, 27, 1970; COD 1522747). The relaxed volume is 0.4% smaller."], "notes_on_the_results": {"notes": ["Relaxed HfMo₂: space group Fd-3m, 6 atoms in the primitive cell, 17.82 Å³ per atom, 11.51 g/cm³", "Neighbours: Hf has 12 Mo at 3.12 Å and 4 Hf at 3.26 Å. Mo has 6 Mo at 2.66 Å and 6 Hf at 3.12 Å [icosahedron].", "Formation energy: −0.167 eV per atom, from hcp Hf (space group P6_3/mmc) and bcc Mo (space group Im-3m).", "Magnetism: no moments. No lower state with moments came from a search in r²SCAN, or from a start with high spins in r²SCANh.", "r²SCAN had relaxed the crystal to 17.94 Å³ per atom.", "Band gap (r²SCANh): none, so it is a metal."]}, "run_times": {"this_calculation": ["r²SCAN single point, 7 runs (6 atoms): from 4 s (7×7×7 k-mesh, light settings) to 8 s (1,024 k-points) on 4 vCPUs, summing to 41 s.", "r²SCAN relaxation (6 atoms, 7×7×7 k-mesh, 4 steps): 9 s on 4 vCPUs (Intel Xeon Platinum 8488C).", "r²SCANh single point, 3 runs (6 atoms, 5×5×5 k-mesh): from 19 s to 74 s (spin-polarised) on 16 vCPUs, summing to 2.8 min.", "r²SCANh relaxation (6 atoms, 5×5×5 k-mesh, 4 steps): 53 s on 16 vCPUs (AMD EPYC).", "Together these used 62 vCPU-minutes."]}}